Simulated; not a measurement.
{"formula": "SrVGe3", "space_group": "P6_3/mmc", "property": "electric field gradients and quadrupole couplings", "method": {"name": "r²SCAN", "program": "dft", "known_error": "In our tests on 74 crystals, none a known magnet or with a U, 83 quadrupole couplings lay typically 10% from the measured ones, but small ones can be far off, and in four salts with nearly degenerate d orbitals Fe's Mössbauer splittings were mostly 1.6 to 3 times too large."}, "notes": ["The gradients are for atoms at rest. Vzz is the tensor's principal value of largest size. A coupling is the size of eQVzz/h, for the isotope's tabulated quadrupole moment Q (Stone, IAEA, INDC(NDS)-0833, 2021).", "The gradients are those of the magnetic state, whose order, uneven filling of the orbitals or slight distortion can give a site a gradient or an asymmetry that the structure's symmetry forbids. Where it makes a site's atoms differ, the largest is given. An NQR line leaves out the hyperfine field of that order, which would split it."], "caution": "Some of these results are doubtful; see the notes after them.", "structure": {"cell": {"a": 6.257, "c": 5.815}, "sites": [["Sr", "2c", "1/3", "2/3", 0.25], ["V", "2a", 0, 0, 0], ["Ge", "6h", 0.8052, 0.6104, 0.25]], "relaxed_in": "r²SCAN", "starting_structure": "a calculated one from the Alexandria database"}, "values": {"sites": {"Sr": {"Vzz_1e21_V_per_m2": 1.08, "asymmetry": 0.1, "isotope": "87Sr", "quadrupole_coupling_size_MHz": 7.95, "highest_NQR_line_MHz": 1.32}, "V": {"Vzz_1e21_V_per_m2": -2.27, "asymmetry": 0.07, "Vzz_axis": "along c", "isotope": "51V", "quadrupole_coupling_size_MHz": 2.86, "highest_NQR_line_MHz": 0.612}, "Ge": {"Vzz_1e21_V_per_m2": 3.58, "asymmetry": 0.46, "isotope": "73Ge", "quadrupole_coupling_size_MHz": 17.0, "highest_NQR_line_MHz": 2.78}}}, "ground_state": {"method": "r²SCAN", "program": "dft", "energy_above_hull_meV_per_atom": 70, "magnetic_order": "antiferromagnetic"}, "notes_on_the_results": {"notes": ["Among the atoms of V, Vzz lies along 2 different directions.", "By Löwdin's projections, V's d orbitals hold 3.95 electrons, and dxy + dx²−y² − (dxz + dyz)/2 − dz² is −0.07, with z along the axis of Vzz. These counts move charge from anions to cations, so they compare only between sites with like neighbours, and to about 0.03 electron. A positive imbalance makes Vzz more positive, but uneven p orbitals, which aren't counted, often outweigh it.", "At Sr and Ge, a coarser mesh of k-points may change the gradient by up to a quarter, or by 0.04 × 10²¹ V/m² where it is small.", "The remaining notes are on the crystal's structure and ground state.", "Only some starts reach its moments, and DFT often gives such a metal moments that the real one lacks, so this one's may not be real."]}, "run_times": {"this_property": ["r²SCAN single point with electric field gradients, 2 runs (20 atoms, spin-polarised): 52 s (252 k-points) and 84 s (500 k-points) on 16 vCPUs (AMD EPYC).", "r²SCAN single point (20 atoms, 288 k-points, spin-polarised): 86 s on 16 vCPUs (AMD EPYC).", "Together these used 59 vCPU-minutes."]}}